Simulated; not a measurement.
{"material": "amorphous SiO₂/largely crystalline HfO₂ with an oxide layer of 75% P and 25% Nd", "family": "dipole layers between amorphous silica and largely crystalline hafnia", "design": {"dopant": "P", "codopant": "Nd", "share": 25}, "added_cations_1e14_per_cm2": {"Nd": 1.81, "P": 5.44}, "method": "Learned potentials made this structure. NEP89 quenched the two films, and PET-MAD relaxed them, and then, with every mass set to 25 u, melted the middle of the stack at 5000 K, held it at 3200 K for 4.5 ps, cooled it to 1400 K in 9 ps and then to 100 K, and relaxed it. r²SCAN in our DFT code at 500 eV (PAW, Γ point, dipole correction) then relaxed it for up to 12 steps, towards 0.12 eV/Å. Atoms tagged 0 stayed where the potentials put them, and those tagged 2 moved as one body. The undoped stacks' and crystalline oxides' values were calculated beforehand in our DFT code, with the same PAW files. A threshold shift is the vacuum step of a blank, which is the same stack with a layer of HfO₂, less this stack's. The learned potential is poor for open 4f shells, so it melted La in place of Nd, and only the DFT relaxation tells the two apart. There Nd is trivalent, with its 4f electrons held in the core, so their levels are left out of the gap. In trials with P alone, no chain of bonds joined the silica to the hafnia in 3 of 16 cells. The shift of such a cell is that of two separate faces with the oxide between them, and not of a bonded gate stack.", "check_against_measurements": "This method missed its check: for six elements, differences between mean shifts were 0.32 V off, where 0.25 was allowed and predicting no change gives 0.44. That supports a large change's direction, and not its size. The other quantities are unchecked. No measured shift was compared for Nd. No measured shift was compared for P.", "limits": "There is no silicon channel, gate metal or fixed charge, and the layer was put at the interface by hand. The potentials have no explicit long-range electrostatics. PET-MAD's energies favour large dipoles more than r²SCAN's do, so it probably exaggerates differences between layers. The slab's free faces can set its gap. The melt's height is fixed by an assumed volume for each oxide, which the added thickness mostly repeats.", "note": "This is one small glass. Its step scatters from glass to glass by 0.6 to 1.2 V, depending on the layer, so only the mean of many is a prediction. A state's shares are as our DFT code divides it among the atoms, and another division would give other shares.", "caution": "Some of these results are doubtful; see the notes after them.", "zero_of_the_shifts": "The blank only adds HfO₂ to HfO₂, which should shift nothing, yet its vacuum step lies 0.26 ± 0.05 V from that of the stack with no layer, for an unknown cause. So the zero of these shifts is unsure by about that much, and those from the blank were mostly more negative than the measured ones.", "threshold_shift_of_all_cells_V": {"mean": -0.706, "standard_error": 0.099, "cells": 126, "mean_from_the_stack_with_no_layer": -0.432}, "r2SCAN": {"vacuum_step_hafnia_less_silica_eV": -1.868, "slab_gap_eV": 1.025, "highest_filled_state_shares": {"Si": 0.01, "O": 0.88, "Hf": 0.01, "P": 0.1, "Nd": 0.0}, "lowest_empty_state_shares": {"Si": 0.0, "O": 0.96, "Hf": 0.04, "P": 0.0, "Nd": 0.0}, "threshold_shift_V": 0.016, "largest_force_left_eV_per_angstrom": 1.37, "dopants": {"Nd": {"effective_coordination_number": 5.42, "oxygen_bond_angstrom": 2.385, "share_of_its_oxygens_on_Si": 0.25, "share_of_its_oxygens_on_Hf": 0.5}, "P": {"effective_coordination_number": 3.77, "oxygen_bond_angstrom": 1.555, "share_of_its_oxygens_on_Si": 0.3, "share_of_its_oxygens_on_Hf": 0.52}}, "Si_O_Si_bridges": 42, "oxygens_on_one_Si": 12, "O_O_bonds": 0}, "structure_from_the_learned_potentials": {"cell_angstrom": [10.5, 10.5, 30.0], "elements": "Si Si Si O O O O O Si O O O O O O O O O Si O Si O O O Si O O O O O Si O Si O O Si Si O Si Si Si O O O Si O O O Si O O Si O Si Si O O O O O O O O Si O O O Si Si O Si Si Hf O O Hf Hf O Hf O O O O O O Hf O Hf O Hf Hf O O Hf Hf O O O O Hf O O Hf O O O O Hf Hf Hf O Hf O O O O O Hf O O O O O Hf O Hf Hf O Hf O O O Hf O Hf O O O O O Hf O O O O P O O O O P O O O P O O O P O O O O Nd P P O O O Nd", "tags": "10100011001001011011010010101011010110001111011001101101000110010101100012212221222112122222121212221112112111221111212111212122111122222121112111111111111111111111111111", "positions_angstrom": [[4.998, 8.243, 12.622], [5.356, 6.507, 5.816], [5.646, 1.372, 9.128], [4.18, 5.397, 5.655], [1.628, 4.806, 5.584], [1.114, 8.47, 7.75], [4.603, 1.397, 10.371], [5.698, 0.871, 12.661], [8.049, 5.33, 6.028], [6.78, 2.412, 8.481], [7.836, 2.618, 10.799], [6.089, 2.103, 5.964], [2.906, 4.525, 7.88], [1.482, 9.824, 19.054], [0.042, 10.028, 5.952], [9.526, 0.843, 10.151], [7.584, 5.214, 16.344], [6.75, 5.894, 5.223], [3.378, 5.533, 9.082], [6.464, 8.828, 12.993], [1.043, 8.726, 6.158], [5.625, 7.828, 9.683], [2.514, 9.02, 5.599], [9.442, 9.755, 8.284], [0.236, 1.716, 9.511], [4.476, 9.098, 7.502], [1.546, 8.096, 13.523], [7.927, 3.803, 6.537], [2.828, 5.816, 13.149], [8.487, 1.21, 6.733], [8.921, 3.805, 10.539], [0.791, 2.145, 13.023], [0.017, 8.71, 8.908], [3.07, 1.022, 12.436], [3.513, 2.834, 5.943], [0.859, 2.987, 14.469], [8.026, 0.996, 10.713], [0.571, 7.324, 5.498], [4.574, 1.642, 6.316], [4.758, 7.742, 8.336], [4.426, 0.518, 11.75], [6.81, 0.368, 9.793], [4.321, 9.396, 11.66], [1.977, 6.914, 18.188], [0.358, 5.767, 5.937], [10.282, 3.234, 9.853], [0.593, 9.13, 10.327], [5.62, 6.753, 7.399], [9.351, 6.058, 8.463], [0.61, 5.462, 11.854], [8.663, 5.017, 9.511], [4.083, 9.208, 5.922], [2.438, 5.579, 10.352], [2.21, 5.101, 11.864], [9.804, 0.37, 7.156], [9.656, 7.373, 9.281], [4.896, 7.964, 5.197], [0.142, 5.61, 7.558], [4.504, 1.344, 7.92], [8.109, 0.169, 12.126], [5.077, 6.82, 11.812], [0.369, 1.413, 7.86], [4.37, 0.25, 5.498], [1.975, 2.067, 11.918], [9.456, 5.36, 5.201], [4.13, 7.919, 13.943], [3.315, 7.041, 8.503], [2.69, 7.159, 14.091], [6.875, 10.4, 13.218], [8.207, 6.273, 7.349], [3.06, 4.377, 6.256], [7.349, 2.369, 6.945], [7.004, 1.289, 16.413], [9.834, 5.234, 24.747], [6.337, 8.041, 24.802], [8.119, 8.604, 20.694], [1.087, 9.192, 24.371], [9.836, 10.484, 24.748], [8.084, 3.941, 24.376], [2.665, 2.616, 21.201], [1.086, 7.722, 22.981], [1.084, 5.197, 22.789], [2.834, 5.234, 24.742], [8.12, 8.383, 18.74], [9.919, 2.27, 21.191], [2.836, 1.358, 23.272], [2.578, 6.266, 20.842], [8.088, 9.191, 24.375], [6.332, 2.791, 24.803], [6.335, 1.355, 23.278], [1.085, 3.942, 24.37], [8.083, 2.47, 22.989], [3.738, 2.782, 18.558], [2.836, 6.608, 23.272], [8.083, 1.914, 20.186], [4.594, 10.447, 22.79], [3.876, 8.104, 19.46], [2.836, 8.044, 24.798], [4.591, 5.198, 22.791], [4.586, 3.942, 24.373], [2.33, 1.45, 16.946], [2.723, 8.977, 21.58], [1.757, 8.031, 20.177], [8.086, 7.721, 22.986], [7.676, 2.056, 18.253], [10.233, 8.658, 16.889], [8.085, 5.194, 22.792], [0.864, 3.67, 21.036], [7.472, 6.828, 17.598], [4.42, 9.495, 20.748], [4.588, 7.722, 22.984], [9.833, 1.356, 23.275], [1.062, 3.376, 19.148], [8.614, 10.487, 20.084], [9.966, 5.349, 20.873], [6.262, 8.874, 21.147], [8.085, 10.445, 22.793], [3.706, 2.889, 16.515], [6.335, 5.232, 24.749], [7.948, 3.983, 20.246], [4.84, 4.632, 20.119], [6.779, 4.829, 13.954], [1.084, 10.447, 22.788], [9.982, 9.811, 18.611], [9.839, 8.043, 24.798], [3.986, 6.072, 19.097], [4.589, 9.192, 24.373], [1.083, 2.471, 22.981], [2.009, 1.376, 18.79], [0.057, 4.47, 14.054], [6.271, 1.73, 21.063], [8.568, 10.354, 16.837], [6.337, 6.605, 23.276], [4.586, 2.472, 22.983], [9.835, 6.606, 23.274], [6.336, 10.482, 24.751], [2.837, 10.484, 24.741], [5.656, 6.599, 18.145], [2.834, 2.794, 24.796], [10.409, 1.248, 18.458], [4.5, 2.716, 20.375], [3.868, 0.672, 19.892], [9.836, 2.793, 24.8], [10.236, 8.344, 20.37], [5.326, 4.126, 15.923], [5.91, 6.391, 10.505], [2.363, 3.277, 14.947], [2.605, 3.55, 11.841], [3.153, 5.039, 17.345], [7.698, 6.493, 20.637], [8.594, 5.351, 20.144], [7.537, 2.971, 15.545], [10.382, 2.377, 15.544], [4.902, 5.339, 9.712], [9.048, 9.101, 15.991], [9.004, 4.335, 12.078], [8.845, 5.605, 18.633], [7.914, 8.052, 16.031], [9.956, 5.256, 12.887], [7.144, 0.257, 14.709], [0.679, 5.263, 16.71], [5.101, 1.46, 16.443], [1.554, 1.539, 10.42], [9.743, 3.404, 17.37], [1.961, 5.984, 16.953], [6.74, 4.344, 15.345], [2.434, 6.769, 15.669], [9.468, 9.394, 14.573], [9.359, 6.581, 13.182], [10.248, 8.736, 12.483]]}, "structure_after_r2SCAN": {"cell_angstrom": [10.5, 10.5, 30.0], "elements": "Si Si Si O O O O O Si O O O O O O O O O Si O Si O O O Si O O O O O Si O Si O O Si Si O Si Si Si O O O Si O O O Si O O Si O Si Si O O O O O O O O Si O O O Si Si O Si Si Hf O O Hf Hf O Hf O O O O O O Hf O Hf O Hf Hf O O Hf Hf O O O O Hf O O Hf O O O O Hf Hf Hf O Hf O O O O O Hf O O O O O Hf O Hf Hf O Hf O O O Hf O Hf O O O O O Hf O O O O P O O O O P O O O P O O O P O O O O Nd P P O O O Nd", "tags": "10100011001001011011010010101011010110001111011001101101000110010101100012212221222112122222121212221112112111221111212111212122111122222121112111111111111111111111111111", "positions_angstrom": [[4.829, 8.372, 12.538], [5.356, 6.507, 5.816], [5.621, 1.418, 9.119], [4.18, 5.397, 5.655], [1.628, 4.806, 5.584], [1.114, 8.47, 7.75], [4.575, 1.572, 10.347], [5.689, 0.971, 12.565], [8.049, 5.33, 6.028], [6.78, 2.412, 8.481], [7.786, 2.62, 10.817], [6.089, 2.103, 5.964], [2.906, 4.525, 7.88], [1.12, 9.966, 19.001], [0.042, 10.028, 5.952], [9.458, 0.858, 10.094], [7.583, 5.292, 16.369], [6.75, 5.894, 5.223], [3.343, 5.54, 9.077], [6.315, 8.894, 12.942], [1.043, 8.726, 6.158], [5.634, 7.809, 9.683], [2.514, 9.02, 5.599], [9.442, 9.755, 8.284], [0.196, 1.723, 9.497], [4.476, 9.098, 7.502], [1.376, 8.284, 13.325], [7.927, 3.803, 6.537], [2.655, 5.964, 13.075], [8.487, 1.21, 6.733], [8.863, 3.808, 10.521], [0.683, 2.056, 13.068], [0.017, 8.71, 8.908], [3.09, 1.243, 12.464], [3.513, 2.834, 5.943], [0.774, 3.0, 14.423], [7.975, 1.004, 10.672], [0.571, 7.324, 5.498], [4.574, 1.642, 6.316], [4.758, 7.742, 8.336], [4.374, 0.677, 11.695], [6.733, 0.374, 9.8], [4.212, 9.557, 11.584], [1.695, 7.06, 18.018], [0.358, 5.767, 5.937], [10.231, 3.238, 9.853], [0.531, 9.147, 10.346], [5.62, 6.753, 7.399], [9.351, 6.058, 8.463], [0.441, 5.705, 11.792], [8.627, 5.04, 9.52], [4.083, 9.208, 5.922], [2.309, 5.595, 10.279], [2.021, 5.229, 11.799], [9.804, 0.37, 7.156], [9.654, 7.374, 9.288], [4.896, 7.964, 5.197], [0.142, 5.61, 7.558], [4.504, 1.344, 7.92], [8.08, 0.128, 12.073], [4.88, 6.934, 11.774], [0.369, 1.413, 7.86], [4.37, 0.25, 5.498], [1.851, 2.108, 11.935], [9.456, 5.36, 5.201], [3.946, 8.097, 13.87], [3.315, 7.041, 8.503], [2.494, 7.358, 13.923], [6.8, 10.44, 13.117], [8.207, 6.273, 7.349], [3.06, 4.377, 6.256], [7.349, 2.369, 6.945], [6.841, 1.426, 16.236], [9.509, 5.282, 24.582], [6.012, 8.089, 24.637], [7.791, 8.764, 20.632], [0.763, 9.24, 24.206], [9.511, 10.532, 24.583], [7.76, 3.99, 24.211], [2.199, 2.543, 20.895], [0.761, 7.771, 22.816], [0.759, 5.246, 22.624], [2.51, 5.283, 24.578], [7.78, 8.556, 18.652], [9.615, 2.392, 21.04], [2.511, 1.407, 23.108], [2.284, 6.346, 20.646], [7.763, 9.24, 24.211], [6.008, 2.84, 24.638], [6.01, 1.404, 23.113], [0.76, 3.991, 24.206], [7.758, 2.519, 22.824], [3.824, 3.252, 18.482], [2.512, 6.657, 23.108], [7.82, 2.063, 19.999], [4.269, 10.496, 22.625], [3.537, 8.24, 19.289], [2.512, 8.093, 24.633], [4.266, 5.247, 22.626], [4.261, 3.99, 24.208], [2.447, 2.05, 17.45], [2.405, 9.088, 21.401], [1.383, 8.117, 20.06], [7.762, 7.77, 22.822], [7.454, 2.211, 18.085], [9.926, 8.648, 16.831], [7.76, 5.243, 22.628], [0.461, 3.868, 20.952], [7.23, 7.001, 17.494], [4.11, 9.602, 20.585], [4.263, 7.771, 22.82], [9.509, 1.404, 23.111], [0.627, 3.614, 19.066], [8.301, 10.624, 19.974], [9.618, 5.572, 20.857], [5.912, 8.98, 21.003], [7.76, 10.494, 22.628], [3.715, 3.246, 16.278], [6.01, 5.281, 24.585], [7.719, 4.147, 20.022], [4.421, 4.542, 19.732], [6.854, 5.07, 13.894], [0.759, 10.496, 22.624], [9.604, 9.912, 18.475], [9.514, 8.092, 24.634], [3.647, 6.273, 18.857], [4.264, 9.24, 24.209], [0.759, 2.519, 22.817], [1.451, 1.527, 19.055], [0.087, 4.492, 13.94], [6.008, 1.819, 20.922], [8.387, 10.442, 16.712], [6.012, 6.654, 23.112], [4.261, 2.521, 22.818], [9.51, 6.655, 23.11], [6.011, 10.53, 24.587], [2.512, 10.533, 24.576], [5.399, 6.696, 18.034], [2.509, 2.843, 24.632], [10.068, 1.385, 18.369], [4.215, 2.647, 20.412], [3.626, 0.845, 19.732], [9.511, 2.842, 24.635], [9.886, 8.446, 20.264], [5.308, 4.404, 15.803], [5.829, 6.412, 10.572], [2.318, 3.265, 14.858], [2.278, 3.659, 11.892], [2.918, 5.259, 17.107], [7.312, 6.626, 20.504], [8.295, 5.553, 20.025], [7.472, 3.12, 15.433], [10.361, 2.497, 15.607], [4.836, 5.35, 9.777], [8.818, 9.156, 15.86], [8.968, 4.334, 12.071], [8.684, 5.882, 18.568], [7.608, 8.182, 15.907], [9.863, 5.307, 12.858], [7.031, 0.342, 14.612], [0.42, 5.411, 16.543], [4.943, 1.694, 16.219], [1.484, 1.534, 10.455], [9.426, 3.681, 17.215], [1.679, 6.174, 16.741], [6.755, 4.54, 15.256], [2.129, 6.992, 15.504], [9.297, 9.417, 14.472], [9.238, 6.577, 13.286], [10.007, 8.662, 12.335]]}, "notes_on_the_results": {"known_limit": "Where our DFT code holds a lanthanide's 4f shell in the core, it uses pslibrary's PAW files with an added f projector. That projector was set by agreement with VASP, so a repeat in VASP isn't wholly independent. "}, "run_times": ["melt and quench of 2 cells with the learned potential PET-MAD, 64 runs (170 atoms): 2,519 to 5,143 s each on 4 vCPUs (AMD EPYC, Intel Xeon).", "r²SCAN relaxation in our DFT code, 127 runs (170 atoms): 147 to 1,183 s each on 16 vCPUs (AMD EPYC, Intel Xeon).", "HSE06 single point in our DFT code, 4 runs (170 atoms): 701 to 963 s each on 16 vCPUs (Intel Xeon).", "r²SCAN relaxation in our DFT code (170 atoms): 905 s on 16 vCPUs (Intel Xeon)."]}